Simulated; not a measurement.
{"formula": "Cs3Ca2CdF9", "space_group": "P-3m1", "property": "effective masses", "method": {"name": "r²SCAN without spin–orbit coupling or phonons, as the bare bands' conductivity masses, averaged over each edge's carriers at 300 K", "program": "The DFT code and BoltzTraP2 26.3.1", "known_error": "We have no test on bands as narrow as its holes', whose masses depend strongly on the functional, and whose real carriers often hop as small polarons, while in our tests the electrons' masses of 12 semiconductors were 8% off HSE06's."}, "notes": ["A carrier's mass is the harmonic mean over directions.", "The distance to the next band is the least at one k-point, among the states within 0.1 eV of the edge.", "The remaining notes are on the crystal's structure and ground state.", "The gap of a halide in r²SCAN is typically 25 to 35% too narrow, by our tests."], "values": {"electron_mass_mₑ": 0.68, "electron_masses_by_direction_mₑ": {"in the ab plane": 0.68, "along c": 0.69}, "electron_density_of_states_mass_mₑ": 0.66, "effective_density_of_conduction_states_at_300_K_per_cm3": 1.3e+19, "conduction_bottom_at": "Γ", "distance_to_the_next_conduction_band_eV": 2.05, "hole_mass_mₑ": 7.4, "hole_masses_by_direction_mₑ": {"in the ab plane": 7.1, "along c": 8.1}, "hole_density_of_states_mass_mₑ": 17, "effective_density_of_valence_states_at_300_K_per_cm3": 1.7e+21, "valence_top_at": "A", "distance_to_the_next_valence_band_eV": 0.0}, "structure": {"cell": {"a": 6.367, "c": 7.8}, "sites": [["Cs", "1a", 0, 0, 0], ["Cs", "2d", "1/3", "2/3", 0.3362], ["Ca", "2d", "1/3", "2/3", 0.8336], ["Cd", "1b", 0, 0, 0.5], ["F", "3e", 0.5, 0, 0], ["F", "6i", 0.1661, 0.8339, 0.6661]], "relaxed_in": "r²SCAN", "starting_structure": "a calculated one from the Alexandria database"}, "ground_state": {"method": "r²SCAN", "program": "dft", "energy_above_hull_meV_per_atom": 0, "magnetic_order": "none"}, "notes_on_the_results": {"notes": ["Two bands meet at the valence top, to within 5 meV."]}, "run_times": {"this_property": ["r²SCAN single point with band energies (15 atoms, 36 k-points, bands at 31 k-points): 14 s on 4 vCPUs (Intel Xeon).", "r²SCAN single point with band energies, 4 runs (15 atoms, 36 k-points): from 13 s to 51 s (both of those: bands at 320 k-points) on 16 vCPUs (Intel Xeon), summing to 1.9 min.", "BoltzTraP2, band interpolation and Boltzmann transport (15 atoms, 9 bands, 268 irreducible k-points): 6 s on 4 vCPUs (AMD EPYC).", "Together these used 32 vCPU-minutes."]}}